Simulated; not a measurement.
{"subject": "Segregation of Zr to the coincidence interface of Mo(110) with Si-terminated 3C-SiC(111)", "series": ["Guests at the coincidence interface of Mo(110) with Si-terminated 3C-SiC(111), in which the guest changes", "Zr at the interfaces of Mo (bcc), in which the other material or the faces that meet changes"], "method": "Plane-wave PAW r²SCAN, at a cutoff of 450 eV, with no spin–orbit coupling, zero-point energy or entropy. The periodic cell has 150 sites and one guest for every 0.84 nm² of the interface, 8.2 Å from its images. Its size is fixed, and its second interface, whose atoms are held, is 13.0 Å away across the Mo. The learned potential PET-MAD proposed forms at the interface from 26 starts. r²SCAN relaxed 7 of those forms, mostly the likeliest to be lowest. The perfect crystal, in a cell of 128 sites, was searched likewise. The starts had the guest both on sites and in holes, and an atom that it replaces goes to the perfect crystal. A guest beside a vacancy wasn't tried, and a large one may lie lower there. Nor was it tried on the sites of the SiC or inside that, where it may lie lower. Relaxations ran to 0.015 eV/Å, looser than the program's default, on 5 k-points with a Gaussian smearing of 0.25 eV. Each energy is a single point on 30 k-points, at a smearing of 0.15 eV, with a search for lower electronic states, extrapolated to no smearing. In those the program solves a few k-points and interpolates to the rest, which isn't its default, and the search's trials take a coarser mesh. The other cells' meshes are about as dense. The other methods are such single points on r²SCAN's lowest structures, scaled to their own volume of Mo: PBEsol (390 eV, lengths × 0.9932) and RPBE (390 eV, lengths × 1.008). Neighbours are an element's atoms up to 1.25 times as far as its nearest. A segregation energy is a form's energy less that of the guest's lowest form in the perfect crystal, so a negative one means that the interface binds it. Whether the guest would dissolve or precipitate isn't tested.", "known_errors": "In our tests on 6 cases at interfaces, twice the area moved the lowest segregation energy by 0.04 eV on average (8% of the mean size, and at most 0.11 eV), and the change in the work of separation by 0.07 eV on average (8% of the mean size, and at most 0.18 eV). Harder searches on other potentials found a form over 0.05 eV lower, in the bulk or at the interface, in none of 20 random cases, and on the faces in 4 of 20. None of those tests had a compound wire or SiO2. ", "lab_check": "Too few measurements could be compared to pass or fail our segregation energies at interfaces. Against the only one, a loosely measured enthalpy at Al's interface with Al₂O₃, r²SCAN bound the guest too weakly, by 57% of the measured size.", "clean_interface": {"method": "r²SCAN", "surface_cells_of_wire_and_partner": [6, 5], "angle_between_their_shortest_lattice_vectors_deg": 19.5, "wire_strain_percent": 0, "partner_principal_strains_percent": [2.3, 0.2], "wire_thickness_A": 13.0, "partner_thickness_A": 10.2, "wire_atoms_in_a_full_layer": 12, "wire_atoms_added_at_the_interface": -2, "wires_outer_layers": [{"atoms": 10, "spacing_from_the_partners_first_layer_A": 1.9}], "pairs_across_the_interface": {"Mo-C": {"shortest_A": 2.52, "within_2.76_A": {"pairs_per_nm2": 11.9, "mean_A": 2.53}}, "Mo-Si": {"shortest_A": 2.52, "within_3.18_A": {"pairs_per_nm2": 35.6, "mean_A": 2.62}}}, "work_of_separation_J_m2": 4.15, "parted_face": "The faces keep the interface's own arrangement or number of atoms, so they aren't both perfect.", "work_of_adhesion_against_a_perfect_face_J_m2": 3.71, "work_of_parting_one_layer_within_the_wire_J_m2": 5.89, "found_by": "learned potentials' searches over translations and the number of the wire's atoms, with the lowest forms relaxed in r²SCAN. The orientation and termination were chosen, and the interface was kept sharp."}, "in_the_perfect_crystal": [{"form": "in place of Mo", "r²SCAN": {"site_without_the_guest": {"neighbours": "14 Mo at a mean 2.91 Å", "Voronoi_volume_A3": 15.6}, "guest_to_neighbours_A": {"Mo": [2.78, 2.78, 2.78, 2.78, 2.78, 2.78, 2.78, 2.78, 3.17, 3.17, 3.17, 3.17, 3.17, 3.17]}, "guest_Voronoi_volume_A3": 16.4, "largest_move_of_the_host_A": 0.05, "guest_Bader_charge_e": 1.2, "guest_Hirshfeld_moment_muB": 0.0}, "PBEsol": {"guest_Hirshfeld_moment_muB": 0.0}, "RPBE": {"guest_Hirshfeld_moment_muB": 0.0}}], "at_the_interface": [{"form": "in place of Mo, 0.9 Å from the plane", "such_places_per_nm2": 2.37, "r²SCAN": {"site_without_the_guest": {"neighbours": "5 Mo at a mean 2.85 Å, 3 Si at a mean 2.63 Å and 1 C at a mean 2.53 Å", "Voronoi_volume_A3": 16.7}, "guest_to_neighbours_A": {"Mo": [2.54, 3.01, 3.12, 3.12, 3.14], "C": [2.57], "Si": [2.71, 2.71, 2.76]}, "guest_Voronoi_volume_A3": 18.5, "largest_move_of_the_host_A": 0.3, "guest_Bader_charge_e": 1.41, "guest_Hirshfeld_moment_muB": 0.0, "segregation_energy_eV": -0.99}, "PBEsol": {"guest_Hirshfeld_moment_muB": 0.0}, "RPBE": {"guest_Hirshfeld_moment_muB": 0.0}}, {"form": "in place of Mo, 0.9 Å from the plane", "such_places_per_nm2": 2.37, "r²SCAN": {"site_without_the_guest": {"neighbours": "1 C at a mean 2.52 Å, 3 Si at a mean 2.63 Å and 8 Mo at a mean 2.99 Å", "Voronoi_volume_A3": 16.7}, "guest_to_neighbours_A": {"C": [2.55], "Si": [2.66, 2.72, 2.76], "Mo": [2.69, 2.92, 3.0, 3.06, 3.08, 3.1, 3.22, 3.26, 3.29, 3.33]}, "guest_Voronoi_volume_A3": 17.8, "largest_move_of_the_host_A": 0.14, "guest_Bader_charge_e": 1.37, "guest_Hirshfeld_moment_muB": 0.0, "segregation_energy_eV": -0.96}}, {"form": "in place of Mo, 0.9 Å from the plane (the roomiest site)", "such_places_per_nm2": 2.37, "r²SCAN": {"site_without_the_guest": {"neighbours": "1 C at a mean 2.52 Å, 3 Si at a mean 2.62 Å and 8 Mo at a mean 3.00 Å", "Voronoi_volume_A3": 16.7}, "guest_to_neighbours_A": {"C": [2.53], "Si": [2.7, 2.7, 2.7], "Mo": [2.71, 2.72, 3.05, 3.08, 3.23, 3.26, 3.26, 3.3, 3.3]}, "guest_Voronoi_volume_A3": 18.0, "largest_move_of_the_host_A": 0.16, "guest_Bader_charge_e": 1.39, "guest_Hirshfeld_moment_muB": 0.0, "segregation_energy_eV": -0.95}}, {"form": "in place of Mo, 1.0 Å from the plane", "such_places_per_nm2": 2.37, "r²SCAN": {"site_without_the_guest": {"neighbours": "6 Mo at a mean 2.93 Å, 1 C at a mean 2.54 Å and 3 Si at a mean 2.63 Å", "Voronoi_volume_A3": 16.4}, "guest_to_neighbours_A": {"C": [2.55], "Mo": [2.61, 3.03, 3.06, 3.06, 3.07, 3.13, 3.23, 3.24, 3.24], "Si": [2.65, 2.7, 2.76]}, "guest_Voronoi_volume_A3": 17.7, "largest_move_of_the_host_A": 0.16, "guest_Bader_charge_e": 1.38, "guest_Hirshfeld_moment_muB": 0.0, "segregation_energy_eV": -0.91}}, {"form": "in place of Mo, 0.9 Å from the plane", "such_places_per_nm2": 2.37, "r²SCAN": {"site_without_the_guest": {"neighbours": "3 Mo at a mean 2.71 Å, 1 C at a mean 2.53 Å and 3 Si at a mean 2.62 Å", "Voronoi_volume_A3": 16.5}, "guest_to_neighbours_A": {"C": [2.54], "Mo": [2.56, 2.96, 2.98, 3.09, 3.15], "Si": [2.67, 2.72, 2.73]}, "guest_Voronoi_volume_A3": 17.9, "largest_move_of_the_host_A": 0.23, "guest_Bader_charge_e": 1.37, "guest_Hirshfeld_moment_muB": 0.0, "segregation_energy_eV": -0.78}}, {"form": "in place of Mo, 3.2 Å from the plane", "such_places_per_nm2": 2.37, "r²SCAN": {"site_without_the_guest": {"neighbours": "9 Mo at a mean 2.78 Å", "Voronoi_volume_A3": 16.0}, "guest_to_neighbours_A": {"Mo": [2.6, 2.78, 2.79, 2.8, 2.82, 2.83, 2.9, 3.03, 3.05, 3.14, 3.21]}, "guest_Voronoi_volume_A3": 17.2, "largest_move_of_the_host_A": 0.17, "guest_Bader_charge_e": 1.2, "guest_Hirshfeld_moment_muB": 0.0, "segregation_energy_eV": 0.03}}, {"form": "in place of Mo, 3.2 Å from the plane (the tightest site)", "such_places_per_nm2": 2.37, "r²SCAN": {"site_without_the_guest": {"neighbours": "13 Mo at a mean 2.90 Å", "Voronoi_volume_A3": 15.9}, "guest_to_neighbours_A": {"Mo": [2.7, 2.75, 2.76, 2.77, 2.82, 2.84, 2.88, 2.95, 3.03, 3.17, 3.19, 3.27, 3.28]}, "guest_Voronoi_volume_A3": 17.1, "largest_move_of_the_host_A": 0.15, "guest_Bader_charge_e": 1.19, "guest_Hirshfeld_moment_muB": 0.0, "segregation_energy_eV": 0.15}}], "lowest_form": {"segregation_energy_eV": {"r²SCAN": -0.99, "PBEsol": -0.84, "RPBE": -0.84}, "agreement": "The methods agree on the sign. In r²SCAN, PBEsol and RPBE the interface binds the guest. They span 0.15 eV, or 15% of the largest."}, "cohesion": {"method": "The cell is parted between its two materials by 13 Å of vacuum, with a dipole correction, and relaxed. The change in the work of separation is the guest's energy on the faces less that in its lowest form at the interface (Rice and Wang's measure), so a positive one strengthens it and a negative one embrittles it. This is ideal brittle parting, with no plasticity, and it matters only as far as the guest gathers there. r²SCAN relaxed 8 of the potential's forms on the faces. Some places that would also draw an added Mo atom out of the perfect crystal aren't counted for an added guest. The two materials stay joined at the cell's second interface.", "lab_check": "This sort missed its lab check, of the sign of a guest's effect on adhesion. With the guest in the lowest form that counted on either face, r²SCAN (in some cases r²SCAN+rVV10) had the right sign in 12 of 13 cases where it lowers a measured adhesion, and in 6 of 11 where it raises one (3 of 11 before we found values on oxides' faces unsound, and stopped counting them). With the guest kept on the wire's face those were 9 of 13 and 9 of 11. Most of the measurements are loose, and a bare face can be far more reactive than a real one.", "doubts": ["Some of these results are doubtful; see the notes after them."], "with_the_guest_on_the_face_of_the_wire": {"form": "in place of Mo, 0.2 Å beyond the outermost plane of the face of Mo", "r²SCAN": {"site_without_the_guest": {"neighbours": "8 Mo at a mean 2.81 Å"}, "guest_off_that_site_A": 0.39, "guest_to_neighbours_A": {"Mo": [2.8, 2.81, 2.87, 2.88, 2.92, 3.13, 3.21, 3.26]}, "largest_move_of_the_host_A": 0.09, "guest_Bader_charge_e": 1.01, "guest_Hirshfeld_moment_muB": 0.0, "change_in_work_function_eV": -0.15, "segregation_energy_eV": -1.07}, "PBEsol": {"guest_Hirshfeld_moment_muB": 0.0}, "RPBE": {"guest_Hirshfeld_moment_muB": 0.0}, "change_in_work_of_separation_eV_per_guest": {"r²SCAN": -0.08, "PBEsol": -0.24, "RPBE": -0.09}, "at_this_coverage": {"r²SCAN": {"J_m2": -0.02, "percent_of_the_clean_work": -0.4}}, "agreement": "The methods agree on the sign. In r²SCAN, PBEsol and RPBE it lowers the work of separation of the interface. They span 0.16 eV, or 67% of the largest."}, "with_the_guest_on_the_face_of_the_other_material": {"form": "added, 1.9 Å beyond the outermost plane of the face of SiC", "r²SCAN": {"guest_to_neighbours_A": {"C": [2.48], "Si": [2.56, 2.59, 2.62]}, "largest_move_of_the_host_A": 0.06, "guest_Bader_charge_e": 1.1, "guest_Hirshfeld_moment_muB": 0.56, "change_in_work_function_eV": -1.65, "segregation_energy_eV": -0.12}, "PBEsol": {"guest_Hirshfeld_moment_muB": 0.23}, "RPBE": {"guest_Hirshfeld_moment_muB": 0.41}, "change_in_work_of_separation_eV_per_guest": {"r²SCAN": 0.87, "PBEsol": 0.62, "RPBE": 0.62}, "at_this_coverage": {"r²SCAN": {"J_m2": 0.17, "percent_of_the_clean_work": 4.0}}, "agreement": "The methods agree on the sign. In r²SCAN, PBEsol and RPBE it raises the work of this parting, which isn't the easiest. They span 0.25 eV, or 29% of the largest."}, "notes_on_the_results": {"doubts": ["In r²SCAN, PBEsol and RPBE, on the faces, the cell without the guest is magnetic, and the guest can change its moments."]}}, "structure": {"about": "The lowest form at the interface, relaxed in r²SCAN, in Å, from the guest outwards. The interface is normal to z.", "cell": [[-2.729, 7.718, 0.0], [-10.914, 0.0, 0.0], [0.109, -0.55, 23.147]], "atoms": "Zr 0.00 0.00 0.00; Mo -0.50 0.40 -2.45; C -0.04 0.05 2.57; Si -0.99 -1.53 2.00; Si 1.82 0.06 2.01; Si -0.97 1.63 2.00; Mo 2.65 -1.42 0.11; Mo 0.54 -2.19 -2.16; Mo -0.15 -3.12 0.07; Mo 2.23 0.34 -2.17; Mo -2.73 1.65 0.10; Mo 2.82 1.64 0.09; Mo -0.05 3.31 0.12; Mo -2.98 -1.54 0.13; Mo -2.18 -2.24 -2.11; Mo 1.38 2.89 -2.10; Mo -1.36 2.92 -2.12; Mo -3.24 0.35 -2.09; Si 1.75 -3.00 1.99; C -0.05 -3.05 2.63; C 2.71 -1.48 2.63; C 2.71 1.60 2.61; Si 1.76 3.12 1.99; C -0.05 3.16 2.62; C -2.78 -1.52 2.64; C -2.77 1.60 2.63; Si -3.66 0.05 2.03; Si -0.02 0.04 4.48; Mo 3.25 -2.30 -2.14; Mo -1.39 -0.91 -4.44; Mo 1.40 -0.94 -4.44; Mo 0.45 1.68 -4.44; Si 4.52 -1.49 1.99; Si 4.53 1.58 2.00; Si -3.72 -3.06 2.02; Si -3.71 3.13 2.01; Mo -5.25 -0.06 0.09; Mo -2.33 1.69 -4.42; Mo 4.91 0.41 -2.18; C 0.91 -1.51 5.10; C 0.90 1.58 5.10; C -1.82 0.04 5.10; Mo -4.06 2.95 -2.11; Si -0.02 -3.05 4.51; Mo 4.08 2.96 -2.12; Si 2.72 -1.50 4.51; Si -0.02 3.13 4.50; Si 2.72 1.59 4.50; Si -2.74 -1.51 4.52; Si -2.75 1.58 4.52; Mo -0.44 -3.49 -4.39; Mo 3.15 1.68 -4.39; Mo 2.28 -3.50 -4.39; Mo -4.09 -0.90 -4.38; Mo 4.08 -0.90 -4.41; C -5.48 0.04 2.63; Mo 5.30 -3.10 0.08; C -1.82 -3.06 5.11; C 3.63 0.05 5.11; C -1.83 3.12 5.12; Mo -5.51 3.17 0.10; Mo -3.19 -3.48 -4.38; Mo -0.47 0.38 -6.62; Mo 5.97 -2.14 -2.13; C 5.40 -3.06 2.62; C -5.50 3.12 2.63; Mo -5.01 1.68 -4.39; C 3.63 -3.06 5.11; Mo 0.44 -2.18 -6.61; C 3.63 3.13 5.12; Mo 2.26 0.38 -6.63; C -4.55 -1.51 5.12; C -4.56 1.58 5.12; Si -5.47 0.04 4.52; Si 0.92 -1.52 7.01; Si -1.80 0.03 7.00; Si 0.91 1.58 7.01; Mo -2.28 -2.20 -6.62; Mo -3.21 0.39 -6.62; Mo 1.36 2.96 -6.62; Mo -1.38 2.96 -6.63; Mo 5.01 -3.48 -4.40; Mo 3.19 -2.19 -6.63; Si 5.44 -3.05 4.51; Si -5.48 3.12 4.52; C -0.90 -1.52 7.57; C 1.85 0.03 7.60; C -0.90 1.59 7.63; Si -1.81 -3.06 7.01; Si -1.81 3.12 7.02; Si 3.65 0.03 7.00; Mo 4.99 0.38 -6.59; Mo 4.08 2.96 -6.62; Mo -4.12 2.96 -6.62; C -3.60 0.03 7.60; C 1.85 -3.06 7.62; C 1.83 3.10 7.63; Si 3.65 -3.06 7.01; Si -4.54 -1.52 7.02; Si 3.64 3.12 7.03; Si -4.54 1.57 7.02; Mo 1.36 -0.89 -8.82; C 4.56 -1.52 7.58; C -3.60 -3.06 7.63; Mo -1.41 -0.91 -8.84; C -3.63 3.10 7.63; C 4.55 1.59 7.64; Mo 0.46 1.69 -8.87; Mo 5.90 -2.17 -6.60; Mo -2.28 1.68 -8.82; Mo 3.18 1.68 -8.83; Mo -0.50 -3.48 -8.87; Si -0.87 -1.52 9.47; Si 1.83 0.01 9.49; Si -0.86 1.54 9.55; Mo 2.24 -3.46 -8.84; Mo 4.06 -0.90 -8.83; Mo -4.10 -0.89 -8.82; C 0.04 0.00 10.01; Mo -3.22 -3.45 -8.83; Si -3.63 0.01 9.49; Si 1.85 -3.04 9.54; Si 1.86 3.12 9.54; Mo -5.00 1.69 -8.86; C 0.04 -3.05 10.03; C -2.66 -1.50 10.13; C 2.79 -1.50 10.13; Si 4.59 -1.52 9.47; Si -3.61 -3.04 9.54; Si -3.59 3.12 9.54; C 0.06 3.12 10.23; Si 4.59 1.54 9.55; C -2.71 1.56 10.25; C 2.75 1.56 10.25; Mo 4.96 -3.48 -8.87; Mo -0.42 0.41 -11.00; Mo 0.35 -2.17 -10.99; Mo 2.35 0.42 -11.07; C -5.42 0.00 10.01; Mo 1.32 2.96 -11.00; Mo -3.11 0.42 -11.07; Mo -1.37 2.97 -11.05; Mo -2.40 -2.16 -11.10; Mo 3.06 -2.16 -11.10; C 5.50 -3.05 10.03; C -5.40 3.12 10.23; Mo 5.04 0.41 -11.00; Mo -4.13 2.96 -11.00; Mo 4.09 2.97 -11.05; Mo 5.81 -2.17 -10.99"}, "run_times": ["relaxations with the learned potential PET-MAD, which propose the guest's sites, 3 runs (128 to 150 atoms): 69 to 196 s each on 16 vCPUs (AMD EPYC, Intel Xeon).", "r²SCAN relaxation, 13 runs (128 to 150 atoms): 177 to 1,469 s each on 8 vCPUs (AMD EPYC, AMD EPYC 9755, Intel Xeon).", "r²SCAN single point, with a search for lower electronic states, in the DFT code, 3 runs (128 to 150 atoms): 340 to 692 s each on 16 vCPUs (AMD EPYC).", "PBEsol stresses of the perfect crystal, for its lattice, in the DFT code (1 atoms): 5 s on 16 vCPUs (AMD EPYC).", "PBEsol single point, with a search for lower electronic states, in the DFT code (128 atoms): 204 s on 16 vCPUs (AMD EPYC).", "PBEsol single point, with a search for lower electronic states, in the DFT code, 3 runs (128 to 150 atoms): 18 to 75 s each on one H200.", "RPBE stresses of the perfect crystal, for its lattice, in the DFT code (1 atoms): 4 s on 16 vCPUs (AMD EPYC).", "RPBE single point, with a search for lower electronic states, in the DFT code (128 atoms): 172 s on 16 vCPUs (AMD EPYC).", "RPBE single point, with a search for lower electronic states, in the DFT code, 3 runs (128 to 150 atoms): 19 to 63 s each on one H200.", "r²SCAN single point, with a search for lower electronic states, in the DFT code, 13 runs (150 to 151 atoms): 34 to 87 s each on one H100.", "PBEsol single point, with a search for lower electronic states, in the DFT code, 3 runs (150 to 151 atoms): 23 to 67 s each on one H100.", "RPBE single point, with a search for lower electronic states, in the DFT code, 3 runs (150 to 151 atoms): 33 to 76 s each on one H100.", "r²SCAN relaxation, 2 runs (150 atoms): 17 to 28 s each on one H200.", "r²SCAN relaxation, 4 runs (150 to 151 atoms): 464 to 1,338 s each on 16 vCPUs (AMD EPYC, AMD EPYC 9755).", "r²SCAN relaxation, 8 runs (150 to 151 atoms): 25 to 33 s each on one H100.", "r²SCAN single point, with a search for lower electronic states, in the DFT code, 2 runs (150 atoms): 82 to 99 s each on one H200."]}